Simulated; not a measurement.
{"formula": "ScIrPdZn", "space_group": "F-43m", "property": "optical response and colour of a metal", "method": {"name": "r²SCAN", "program": "dft", "known_error": "In our tests on 21 metals, its reflectance near 633 nm missed the measured one by 4 percentage points in the median, but by 19 to 28 in copper, TiN and AuAl₂, and in an earlier test by 38 in VN."}, "notes": ["The spectrum is that of independent particles, without local fields or spin–orbit coupling. The free electrons' damping isn't calculated, but taken as 0.1 eV. The transitions between bands are smeared by 0.1 eV, and their lifetimes, which would smooth peaks and dips, are left out.", "A reflectance is a flat surface's at normal incidence, and the colour is that of its mirror reflection in daylight. They and ε are means over polarisations. The film is free-standing and has that mean ε, and the sunlight is AM1.5G. The sphere is far smaller than the wavelength, and a value for a range is a mean over photon energy.", "The lowest plasmon is taken as the first energy at which ε₁ rises through zero with an ε₂ under 2, or under 5 if that zero is sharp. The strongest peak of energy loss can lie far higher. Over 8 eV ε₁ often grazes zero, so the plasmon can be many eV wide, and another zero could have counted. Its energy hasn't been tested against measurement."], "structure": {"cell": {"a": 6.255}, "sites": [["Sc", "4a", 0, 0, 0], ["Ir", "4c", 0.25, 0.25, 0.25], ["Pd", "4d", 0.75, 0.75, 0.75], ["Zn", "4b", 0.5, 0.5, 0.5]], "relaxed_in": "r²SCAN", "starting_structure": "a calculated one from the Alexandria database"}, "values": {"unscreened_plasma_energy_of_free_electrons_eV": 4.22, "lowest_plasmon_eV": 13.08, "interband_onset_eV": null, "reflectance_percent": {"450 nm": 44, "550 nm": 56, "633 nm": 61, "650 nm": 62}, "permittivity_at_633_nm": {"ε1": -7.6, "ε2": 15}, "interband_ε2": {"0.5 eV": 100, "0.75 eV": 74, "1 eV": 55, "1.25 eV": 37, "1.5 eV": 21, "2 eV": 14, "3 eV": 9.1, "5 eV": 12}, "plasmonic_quality_−ε1/ε2_at_633_nm": 0.52, "colour_CIELAB": {"L*": 79, "a*": 2, "b*": 12, "C*": 12}, "sunlight_absorbed_by_an_opaque_piece_percent": 36, "daylight_through_a_10_nm_film_percent": 33, "absorption_of_a_small_sphere_in_water_um2_per_um3": {"400 to 700 nm": 22, "700 to 1350 nm": 4.2}, "mean_interband_ε2_from_800_to_2500_nm": 54}, "ground_state": {"method": "r²SCAN", "program": "dft", "energy_above_hull_meV_per_atom": 94, "magnetic_order": "none"}, "notes_on_the_results": {"notes": ["The mean ε₁ first rises through zero at 3.00 eV, but with an ε₂ of 9.2 that is too damped to count as a plasmon. The lowest zero that is sharp, or has little loss, is the plasmon at 13.08 eV.", "Up to 8 eV, the mean ε₂ of the transitions between bands has local peaks of 13 at 3.9 eV and 13 at 5.2 eV. It is already over 1 at 0.3 eV, the lowest energy that is looked at, so no onset is given. A clear window, in which it stays under 1 just above the plasmon, is looked for only where the plasmon lies under 5 eV.", "Between 0.5 and 5 eV, a small sphere of it in water absorbs with its most prominent peak at 4.18 eV, where its cross-section for each volume is 42 μm² per μm³ and ε is −0.18 + 9.5i. The sphere's plasmon needs ε₁ near −3.5 and a small ε₂."]}, "run_times": {"this_property": ["r²SCAN single point with independent-particle optics (4 atoms, 1,024 k-points, 65 bands, k·p interpolation between the k-points): 16 s on 4 vCPUs (AMD EPYC)."]}}